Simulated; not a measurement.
{"formula": "SbAsSe3", "space_group": "P2_1/m", "property": "surface energy and band edges", "of": {"face": "(1 1 3)", "termination": "Se, with SbAsSe at 0.16 Å, Se at 0.33 Å and Se at 1.63 Å beneath it as cut"}, "method": {"name": "r²SCAN+rVV10 on a slab, with HSE06 for the band edges that are marked so", "program": "dft", "known_error": "In our tests on ten faces, ionisation energies were on average 0.4 eV off in HSE06 and 0.8 in r²SCAN, and up to 1.1 and 1.7 too low (MgO), and seven faces' affinities 0.3 and 0.4 eV off on average, and up to 0.9 and 1.2; the surface energy is untested."}, "notes": ["Layers, chains or molecules can stay where the learned potential left them, with forces under the limit, so the outer atoms' moves are unsure.", "The cut breaks 3.8 As–Se (2.44 to 2.69 Å) and 3.8 Sb–Se (2.81 to 2.96 Å) bonds per nm², for the two new faces together.", "The slab is bare and stoichiometric. A learned potential (PET-OMat) chose its cut and starting positions, from which r²SCAN+rVV10 relaxed it, with its middle held. A reconstruction may have been missed.", "The values leave out spin–orbit coupling."], "caution": "Some of these results are doubtful; see the notes after them.", "values": {"surface_energy_J_per_m2": 0.19, "ionisation_energy_eV": 5.21, "electron_affinity_eV": 4.87, "ionisation_energy_hse06_eV": 5.34, "electron_affinity_hse06_eV": 4.77, "gap_at_face_eV": 0.34, "tensile_surface_stress_averaged_over_directions_N_per_m": -0.1, "outer_atoms_move_out_from_slab_middle_A": {"Se": -0.07}}, "structure": {"cell": {"a": 6.014, "b": 3.999, "c": 10.818, "beta": 87.35}, "sites": [["Sb", "2e", 0.2708, 0.25, 0.4328], ["As", "2e", 1.0042, 0.25, 0.8567], ["Se", "2e", 0.625, 0.25, 0.7427], ["Se", "2e", 0.764, 0.25, 1.0446], ["Se", "2e", 0.8611, 0.25, 0.3755]], "relaxed_in": "r²SCAN+rVV10", "starting_structure": "a calculated one from the Alexandria database", "slab": {"atoms": 80, "thickness_A": 19.8, "surface_cell": {"a": 7.22, "b": 14.53, "gamma": 90.6}}}, "ground_state": {"method": "r²SCAN+rVV10", "program": "dft", "energy_above_hull_meV_per_atom": 102, "magnetic_order": "none"}, "notes_on_the_results": {"notes": ["Relaxing moves Se atoms by up to 1.6 Å, so the values are of a face that has rearranged, and may no longer end as it was cut.", "The surface energy isn't converged with thickness: a thinner slab gives 0.28 J/m².", "The surface stress isn't converged with thickness: a thinner slab gives 0.1 N/m.", "Another cut of this face, which the learned potential puts about as low or lower, wasn't calculated to the end or failed a check.", "The remaining notes are on the crystal's structure and ground state.", "The crystal's relaxation moved far from the starting structure.", "Another structure of this formula, one from Alexandria in space group Pnma, lies 88 meV per atom below the crystal.", "In r²SCAN+rVV10, a gap as narrow as this crystal's is often half the real one, or less."]}, "run_times": {"this_property": ["The learned potential PET-OMat, first guess at the structure, which DFT may not use (10 atoms): 16 s on 4 vCPUs (AMD EPYC).", "The learned potential PET-OMat, screening and relaxations of candidate slabs, 3 runs (at most 128 atoms): from 76 s (1 face) to 6.2 min (14 faces) on 16 vCPUs, summing to 9.1 min.", "r²SCAN+rVV10 relaxation in a fixed cell, 6 runs (8 k-points, cell with vacuum): from 71 s (40 atoms, 10 steps) to 3.9 min (80 atoms, 14 steps) on 16 vCPUs (AMD EPYC), summing to 12 min.", "r²SCAN+rVV10 single point, 14 runs: from 9 s (10 atoms, 165 k-points) to 4.8 min (80 atoms, 32 k-points, cell with vacuum) on 16 vCPUs (AMD EPYC), summing to 14 min.", "r²SCAN+rVV10 single point with band energies, 3 runs (bands at 17 k-points, cell with vacuum): from 1.9 min (60 atoms, 15 k-points) to 3.0 min (80 atoms, 8 k-points) on 16 vCPUs (AMD EPYC), summing to 7.0 min.", "r²SCAN+rVV10 single point with band energies, 2 runs (10 atoms, bands at 1 k-point): 8 s (72 k-points) and 8 s (80 k-points) on 4 vCPUs (AMD EPYC).", "HSE06 single point with band energies (10 atoms, 72 k-points, bands at 6 k-points): 51 s on 16 vCPUs (AMD EPYC).", "HSE06 single point, 3 runs (6 k-points, cell with vacuum): from 3.1 min (40 atoms) to 6.9 min (50 atoms) on 16 vCPUs (AMD EPYC), summing to 14 min.", "Together these used 15 vCPU-hours.", "These runs were for 4 cuts of its faces together."]}}